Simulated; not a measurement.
{"formula": "La2PtGe2", "space_group": "C2/m", "property": "Bader charges", "method": {"name": "r²SCAN, with Bader's analysis of the density", "program": "our DFT code", "known_error": "In our tests on over 100 crystals, our DFT code's and VASP's mean charges of an element differed by 0.01 e in the median, and by about 0.3 e at most, in perchlorates, where our DFT code's match a calculation with all the electrons."}, "notes": ["Sites are numbered by element in the order of the structure's list, and are given only where an element's atoms differ by 0.05 e or more.", "A Bader charge is not an oxidation state: in a salt it's usually smaller, and in an alloy it also counts how the atoms share the space.", "Our own script averages the atoms' charges, and gives any maximum of the density on a bond between two like atoms of a non-metal or metalloid to those atoms.", "Electrons between the atoms, as in an electride, count as an atom's unless the density has a maximum there.", "The values leave out spin–orbit coupling."], "structure": {"cell": {"a": 11.245, "b": 4.415, "c": 11.267, "beta": 118.02}, "sites": [["La", "4i", 0.0971, 0, 0.3936], ["La", "4i", 0.2918, 0, 0.8576], ["Pt", "4i", 0.4475, 0, 0.1918], ["Ge", "4i", 0.0487, 0, 0.9202], ["Ge", "4i", 0.3853, 0, 0.3881]], "relaxed_in": "r²SCAN", "starting_structure": "a calculated one from the Alexandria database"}, "values": {"mean_charges_e": {"La": 1.52, "Pt": -1.38, "Ge": -0.83}, "charges_of_unlike_sites_e": {"La1": 1.44, "La2": 1.59, "Ge1": -0.58, "Ge2": -1.08}, "mean_basin_volumes_Å3": {"La": 23.2, "Pt": 26.8, "Ge": 25.1}}, "ground_state": {"method": "r²SCAN", "program": "our DFT code", "energy_above_hull_meV_per_atom": 6, "magnetic_order": "none"}, "run_times": {"this_property": ["Our DFT code, r²SCAN single point with Bader charges (10 atoms, 450 k-points): 23 s on 16 vCPUs (AMD EPYC)."]}}